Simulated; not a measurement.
{"formula": "Pd6Sn2Te", "space_group": "P-62m", "property": "optical response and colour of a metal", "method": {"name": "r²SCAN", "program": "dft", "known_error": "In our tests on 21 metals, its reflectance near 633 nm missed the measured one by 4 percentage points in the median, but by 19 to 28 in copper, TiN and AuAl₂, and in an earlier test by 38 in VN."}, "notes": ["The spectrum is that of independent particles, without local fields or spin–orbit coupling. The free electrons' damping isn't calculated, but taken as 0.1 eV. The transitions between bands are smeared by 0.1 eV, and their lifetimes, which would smooth peaks and dips, are left out.", "A reflectance is a flat surface's at normal incidence, and the colour is that of its mirror reflection in daylight. They and ε are means over polarisations. The film is free-standing and has that mean ε, and the sunlight is AM1.5G. The sphere is far smaller than the wavelength, and a value for a range is a mean over photon energy.", "The lowest plasmon is taken as the first energy at which ε₁ rises through zero with an ε₂ under 2, or under 5 if that zero is sharp. The strongest peak of energy loss can lie far higher. Over 8 eV ε₁ often grazes zero, so the plasmon can be many eV wide, and another zero could have counted. Its energy hasn't been tested against measurement."], "values": {"unscreened_plasma_energy_of_free_electrons_eV": 4.83, "least_unscreened_plasma_energy_over_polarisations_eV": 4.53, "polarisation_of_plasmon_and_onset": "none, as they are those of the mean ε", "lowest_plasmon_eV": 13.04, "interband_onset_eV": null, "reflectance_percent": {"450 nm": 47, "550 nm": 55, "633 nm": 59, "650 nm": 61}, "permittivity_at_633_nm": {"ε1": -5.8, "ε2": 15}, "interband_ε2": {"0.5 eV": 72, "0.75 eV": 54, "1 eV": 30, "1.25 eV": 24, "1.5 eV": 23, "2 eV": 15, "3 eV": 8.8, "5 eV": 6.3}, "plasmonic_quality_−ε1/ε2_at_633_nm": 0.38, "colour_CIELAB": {"L*": 79, "a*": 0, "b*": 8, "C*": 8}, "sunlight_absorbed_by_an_opaque_piece_percent": 39, "daylight_through_a_10_nm_film_percent": 31, "width_of_hyperbolic_range_eV": 0.0, "absorption_of_a_small_sphere_in_water_um2_per_um3": {"400 to 700 nm": 22, "700 to 1350 nm": 5.2}, "mean_interband_ε2_from_800_to_2500_nm": 38}, "structure": {"cell": {"a": 7.463, "c": 3.233}, "sites": [["Pd", "3f", 0.2953, 0, 0], ["Pd", "3g", 0.6244, 0, 0.5], ["Sn", "2c", "1/3", "2/3", 0], ["Te", "1b", 0, 0, 0.5]], "relaxed_in": "r²SCAN", "starting_structure": "a calculated one from the Alexandria database"}, "ground_state": {"method": "r²SCAN", "program": "dft", "energy_above_hull_meV_per_atom": 66, "magnetic_order": "none"}, "notes_on_the_results": {"notes": ["The free electrons' plasma energy is 4.83 eV (5.0 across c and 4.5 along c). The mean ε₁ first rises through zero at 3.04 eV, but with an ε₂ of 8.9 that is too damped to count as a plasmon. The lowest zero that is sharp, or has little loss, is the plasmon at 13.04 eV.", "The mean ε₂ of the transitions between bands is already over 1 at 0.3 eV, the lowest energy that is looked at, so no onset is given. A clear window, in which it stays under 1 just above the plasmon, is looked for only where the plasmon lies under 5 eV.", "At 633 nm, depending on the polarisation, it reflects 60% across c and 57% along c, a contrast of 3 points.", "The absorption of a small sphere of it in water has no strong, clear peak between 0.5 and 5 eV, but rises to 61 μm² per μm³ by 5 eV. The sphere's plasmon needs ε₁ near −3.5 and a small ε₂.", "From 3.57 eV to 5.26 eV, ε₁ is negative for one polarisation and positive for another, and that is the widest of several such stretches. But to count as hyperbolic it has to be larger in size than ε₂ in both, and no such range is 0.05 eV wide. Within that stretch it comes nearest at 4.73 eV, where ε is −1.6 + 6.6i across c and 1.5 + 5.9i along c."]}, "run_times": {"this_property": ["r²SCAN single point with independent-particle optics (9 atoms, 468 k-points, 155 bands, k·p interpolation between the k-points): 1.7 min on 4 vCPUs (AMD EPYC)."]}}